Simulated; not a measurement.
{"formula": "TlNiTeO6", "space_group": "P4_2nm", "property": "electric field gradients and quadrupole couplings", "method": {"name": "r²SCAN+U (U = 2.4 eV on Ni)", "program": "our DFT code", "known_error": "In our tests on 74 crystals, none a known magnet or with a U, 83 quadrupole couplings lay typically 10% from the measured ones, but small ones can be far off, and in four salts with nearly degenerate d orbitals Fe's Mössbauer splittings were mostly 1.6 to 3 times too large."}, "notes": ["The gradients are for atoms at rest. Vzz is the tensor's principal value of largest size. A coupling is the size of eQVzz/h, for the isotope's tabulated quadrupole moment Q (Stone, IAEA, INDC(NDS)-0833, 2021). A site's number counts its element's sites in the structure's order.", "Spin–orbit coupling is left out, which can move the gradients at and beside Tl and Te. In our tests it moved some heavy elements' by next to nothing, and Bi's in Bi₂Se₃ by over half.", "The gradient at Ni is less sure than the known error says. In our repeats of gradients over 0.3 × 10²¹ V/m² that passed our other checks, our DFT code's and VASP's sizes differed by over a quarter at 17 of 48 sites of Ni and 12 of 44 of Ir, against 4% of all others.", "We haven't compared a gradient at Tl with measurement, so the known error doesn't cover it.", "The gradients are those of the magnetic state, whose order, uneven filling of the orbitals or slight distortion can give a site a gradient or an asymmetry that the structure's symmetry forbids. Where it makes a site's atoms differ, the largest is given. An NQR line leaves out the hyperfine field of that order, which would split it.", "The remaining notes are on the crystal's structure and ground state.", "In our tests on oxides of divalent Mn or Ni, the gap in r²SCAN with a U was mostly too narrow, by up to 1.8 eV.", "r²SCAN+U can choose the wrong magnetic order, or give one to a crystal that really has none."], "caution": "The crystal's structure or ground state is in some doubt; see the notes after the results.", "values": {"sites": {"Tl": {"Vzz_1e21_V_per_m2": -12.1, "asymmetry": 0.23}, "Ni": {"Vzz_1e21_V_per_m2": -4.93, "asymmetry": 0.17, "isotope": "61Ni", "quadrupole_coupling_size_MHz": 19.3, "highest_NQR_line_MHz": 9.7}, "Te": {"Vzz_1e21_V_per_m2": 4.9, "asymmetry": 0.62}, "O1": {"Vzz_1e21_V_per_m2": -13.7, "asymmetry": 0.2, "Vzz_axis": "at right angles to c", "isotope": "17O", "quadrupole_coupling_size_MHz": 8.48, "highest_NQR_line_MHz": 2.53}, "O2": {"Vzz_1e21_V_per_m2": -13.1, "asymmetry": 0.77, "Vzz_axis": "at right angles to c", "isotope": "17O", "quadrupole_coupling_size_MHz": 8.09, "highest_NQR_line_MHz": 2.22}, "O3": {"Vzz_1e21_V_per_m2": -14.4, "asymmetry": 0.54, "Vzz_axis": "at right angles to c", "isotope": "17O", "quadrupole_coupling_size_MHz": 8.89, "highest_NQR_line_MHz": 2.54}}}, "structure": {"cell": {"a": 4.784, "c": 9.376}, "sites": [["Tl", "2a", 0, 0, 0], ["Ni", "2a", 0, 0, 0.3338], ["Te", "2a", 0, 0, 0.667], ["O", "4c", 0.1732, 0.1732, 0.5007], ["O", "4c", 0.1976, 0.1976, 0.812], ["O", "4c", 0.21, 0.21, 0.1768]], "relaxed_in": "r²SCAN+U (U = 2.4 eV on Ni)", "starting_structure": "a calculated one from the Alexandria database"}, "ground_state": {"method": "r²SCAN+U", "program": "our DFT code", "energy_above_hull_meV_per_atom": 120, "magnetic_order": "antiferromagnetic"}, "notes_on_the_results": {"notes": ["By Löwdin's projections, O1's p orbital along the axis of Vzz holds 1.88 electrons, and the two across it 1.55 each on average; O2's p orbital along the axis of Vzz holds 1.88 electrons, and the two across it 1.58 each on average; O3's p orbital along the axis of Vzz holds 1.90 electrons, and the two across it 1.56 each on average. These counts move charge from anions to cations, so they compare only between sites with like neighbours, and to about 0.03 electron. In our tests such counts followed large changes of a gradient, but not always those of about 10%.", "The remaining notes are on the crystal's structure and ground state.", "The electrons with a U may settle in several states, and this is the lowest that a search found in this cell.", "The ground state's band edges weren't searched for again with spin–orbit coupling, so its gap with that may be too wide."]}, "run_times": {"this_property": ["Our DFT code, r²SCAN+U single point with electric field gradients (36 atoms, 256 k-points, spin-polarised): 39 s on 16 vCPUs (AMD EPYC).", "Our DFT code, r²SCAN+U single point (36 atoms, 256 k-points, spin-polarised): 47 s on 16 vCPUs (AMD EPYC).", "Together these used 23 vCPU-minutes."]}}